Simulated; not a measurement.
{"formula": "BaZn2As2", "space_group": "I4/mmm", "property": "quasiparticle band gap", "method": {"name": "G₀W₀ from HSE06, without phonons or spin–orbit coupling", "program": "dft", "known_error": "In our tests on six crystals whose gaps in r²SCAN are too narrow to start from, G₀W₀ from HSE06 without spin–orbit coupling was 0.1 to 0.5 eV wider than the measured gap."}, "notes": ["The DFT code gives the quasiparticle levels, and our own scripts extrapolate them in plane waves and k-points and interpolate them onto a denser mesh of k-points.", "Coordinates of k are in the reciprocal axes of the conventional cell.", "The remaining notes are on the crystal's structure and ground state.", "A real form can lie above another if it is made at high pressure or temperature. DFT can also misrank two forms, as r²SCAN puts rutile above anatase, and hcp Co above bcc."], "caution": "The crystal's structure or ground state is in some doubt; see the notes after the results.", "structure": {"cell": {"a": 4.113, "c": 13.636}, "sites": [["Ba", "2a", 0, 0, 0], ["Zn", "4d", 0, 0.5, 0.25], ["As", "4e", 0, 0, 0.3617]], "relaxed_in": "r²SCAN", "starting_structure": "a calculated one from the Materials Project"}, "values": {"band_gap_eV": 0.65, "gap_type": "indirect", "valence_top_at": "Γ", "conduction_bottom_at": "zone-boundary point k = (0, 0, 1)", "least_direct_gap_eV": 1.14, "least_direct_gap_at": "Γ", "numerical_error_eV": 0.06, "quasiparticle_weight_at_valence_top": 0.78, "quasiparticle_weight_at_conduction_bottom": 0.8, "gap_between_the_same_states_in_HSE06_eV": 0.33, "gap_between_the_same_states_with_bare_exchange_eV": 5.0}, "measured": ["The measured band gap is 0.23 eV, from 190 to 310 K, from the intrinsic electrical conductivity, on a polycrystal, taken here to be of the form with space group I4/mmm (Xiao et al., arXiv:1502.03522, 2015).", "A measured gap includes the effects of vibrations and of spin–orbit coupling, which usually narrow it, and an optical one is lower again by the exciton's binding. Where the gap is indirect, a value that isn't said to be direct or indirect may be the lowest direct gap.", "Measured: band gap 0.23 eV (tetragonal ThCr2Si2-type (beta), ceramic, four-probe dc conductivity)."], "ground_state": {"method": "r²SCAN", "program": "dft", "energy_above_hull_meV_per_atom": 28, "band_gap_eV": 0.0, "magnetic_order": "none"}, "notes_on_the_results": {"notes": ["On 144 k-points, with the screening and the empty bands cut off at 100 eV, G₀W₀'s gap is an unconverged 0.47 eV. Extrapolating the mesh, from 72 and 144 points, changes that by +0.03 eV. Extrapolating the basis, by runs with harder PAW files and cutoffs of up to 260 eV on a coarser mesh, and by a remainder that is fitted to higher cutoffs in small cells, changes it by +0.16 eV. The numerical error is about ±0.06 eV, mostly from the basis.", "The remaining notes are on the crystal's structure and ground state.", "The crystal lies 28 meV per atom above another structure of this formula, a measured one (COD 7221354) in space group Pnma.", "The ground state's bands, in r²SCAN, touch or overlap only slightly, and that functional can close a real gap."]}, "run_times": {"this_property": ["G₀W₀@HSE06 quasiparticle energies with their ground state, 2 runs (5 atoms, 294 bands, 100 eV screening cutoff): 17 s (2×2×2 k-mesh) and 66 s (72 k-points) on 4 vCPUs (AMD EPYC).", "G₀W₀@HSE06 quasiparticle energies with their ground state, 4 runs (5 atoms): from 10 s (2×2×2 k-mesh, 322 bands, 105 eV screening cutoff) to 25 s (144 k-points, 294 bands, 100 eV screening cutoff) on 16 vCPUs (AMD EPYC), summing to 65 s.", "r²SCAN single point with band energies (5 atoms, 400 k-points, bands at 19 k-points): 8 s on 4 vCPUs (AMD EPYC).", "Together these used 23 vCPU-minutes."]}}